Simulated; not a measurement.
{"formula": "Ba2InSbSe5", "space_group": "Cmc2_1", "property": "point defect", "of": {"defect": "Te on Sb's site"}, "method": {"name": "DD-RSH-CAM supercell at one k-point, with the atoms held where r²SCAN+rVV10 left them after a search in PBEsol, and corrected for its size", "program": "VASP 6.6.1, with our DFT code for the band gap and the permittivities, and pydefect 0.10.1 for the correction", "known_error": "Seventeen donors' levels were 0.19 eV from measured ones on average, but the six deeper than 0.1 eV were 0.4 off and the worst 1.7."}, "notes": ["Only the nearest neighbours are listed, so longer bonds may be left out.", "The remaining notes are on the crystal's structure and ground state.", "Without spin–orbit coupling, a narrow gap in r²SCAN+rVV10 of a compound of Sb, Te, Hg or Tl can be too wide as well as too narrow."], "caution": "Some of these results are doubtful; see the notes after them.", "structure": {"cell": {"a": 4.304, "b": 19.022, "c": 13.157}, "sites": [["Ba", "4a", 0, 0.1134, 0], ["Ba", "4a", 0, 0.1297, 0.3788], ["In", "4a", 0, 0.4393, 0.2418], ["Sb", "4a", 0, 0.218, 0.6658], ["Se", "4a", 0, 0.0439, 0.6306], ["Se", "4a", 0, 0.2836, 0.0252], ["Se", "4a", 0, 0.3104, 0.3213], ["Se", "4a", 0, 0.3545, 0.687], ["Se", "4a", 0, 0.4963, 0.9121]], "relaxed_in": "r²SCAN+rVV10", "starting_structure": "a measured one from the Crystallography Open Database"}, "values": {"host_band_gap_eV": 1.71, "stable_charges": [1, -1], "transition_levels": [{"charges": "+1/-1", "above_valence_band_eV": 0.95, "below_conduction_band_eV": 0.76}]}, "ground_state": {"method": "r²SCAN+rVV10", "program": "our DFT code", "energy_above_hull_meV_per_atom": 0, "magnetic_order": "none"}, "notes_on_the_results": {"notes": ["By its imaginary polar vibration the perfect crystal would distort at 0 K, and these numbers are for the undistorted form.", "Charges from +1 to −1 were calculated, in a supercell of 54 atoms whose images lie 11.5 Å apart. There, at one mean-value k-point, away from Γ, VASP relaxed eleven defect structures with PBEsol, and then, with r²SCAN+rVV10, the best at each charge that the defect held. A relaxation stops, often at its first step in the second functional, once it is predicted to gain under 4 meV more in the first or 8 meV in the second, and that gain is counted. One that runs out of steps may have up to 50 meV left. The size correction (after Kumagai and Oba) uses a static permittivity taken as 15 to over 200 by axis. In our DFT code's perturbation theory with r²SCAN a polar vibration is imaginary, at 38i cm⁻¹, so the crystal has no static permittivity of its own, and that vibration is taken as real and very soft.", "VASP then ran DD-RSH-CAM on three of the defect's structures and on the perfect cell, with the atoms held. Those are the states that were stable in r²SCAN or might become so, and the hybrid hasn't tested any other charge. The valence-band top is the perfect cell's highest level, moved by r²SCAN's step from its k-point to the true top, and the gap of 1.7 eV is DD-RSH-CAM's by our DFT code. These values leave out spin–orbit coupling, which narrows the ground state's gap by 0.03 eV. DD-RSH-CAM's share of exact exchange falls from 100% at short range to 13% at long range, which is the inverse of the crystal's electronic permittivity, and is half way between at 0.4 Å.", "As the Fermi level rises through the gap, the defect's charge goes from +1 to −1. (+1/−1) lies 0.95 eV above the valence-band top and 0.76 eV below the conduction-band bottom. It takes more than one electron at once (negative U), and there the charge 0 lies 0.15 eV higher.", "Counting from the valence-band top, the study from r²SCAN+rVV10's energies, in HSE06's gap of 1.5 eV, has (+1/−1) at 0.87 eV. That puts (+1/−1) 0.61 eV below HSE06's conduction-band bottom.", "At a charge of +1, it has 5 Se at 2.58 to 2.91 Å, where Sb had 5 Se at 2.61 to 3.02 Å. At a charge of −1, it has 3 Se at 2.62 to 2.78 Å, where Sb had 5 Se at 2.61 to 3.02 Å (of which 2 Se are now 3.70 Å away), and lies 0.7 Å off the site."]}, "run_times": {"this_property": ["Our DFT code, r²SCAN DFPT permittivity and Born charges with their ground state (18 atoms, 40 k-points, further k-points of its own for the field's response): 2.2 min on 16 vCPUs (AMD EPYC).", "Our DFT code, RPA@r²SCAN dielectric matrix at one q-point with its ground state (18 atoms, 3 k-points, 2,247 empty bands, 100 eV screening cutoff): 1.9 min on 16 vCPUs (AMD EPYC).", "Our DFT code, DD-RSH-CAM single point (18 atoms, 40 k-points): 6.2 min on 32 vCPUs (AMD EPYC).", "Our DFT code, DD-RSH-CAM's screened stand-in single point with band energies (18 atoms, 40 k-points, bands at 2 k-points): 8.8 min on 32 vCPUs (AMD EPYC).", "Our DFT code, r²SCAN single point, 2 runs (18 atoms): 50 s (20 k-points) and 2.4 min (80 k-points) on 4 vCPUs (Intel Xeon).", "Our DFT code, r²SCAN single point with band energies, 2 runs (18 atoms, 20 k-points): 12 s (bands at 21 k-points) and 18 s (bands at 49 k-points) on 16 vCPUs (AMD EPYC).", "Our DFT code, r²SCAN single point with band energies (18 atoms, 20 k-points, bands at 17 k-points): 2.0 min on 4 vCPUs (Intel Xeon).", "Our DFT code, HSE06 single point with band energies (18 atoms, 40 k-points, bands at 2 k-points): 6.8 min on 32 vCPUs (AMD EPYC).", "Our DFT code, r²SCAN single point with band energies (18 atoms, 60 k-points, bands at 4 k-points): 43 s on 4 vCPUs (AMD EPYC).", "Our DFT code, r²SCAN DFPT Γ-point phonons, permittivity and Born charges with their ground state (18 atoms, 40 k-points, further k-points of its own for the field's response): 3.2 min on 16 vCPUs (AMD EPYC).", "Our DFT code, r²SCAN DFPT Γ-point phonons with their ground state (18 atoms, 120 k-points): 3.2 min on 16 vCPUs (AMD EPYC).", "pydefect, finite-size charge corrections, 13 runs: 2 to 4 s each on 4 vCPUs, summing to 39 s.", "Its runs, timed or not, include those on the perfect crystal, and the semilocal search for the defect's structures."]}}